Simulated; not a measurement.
{"formula": "Ba2CoIr", "space_group": "R3m", "property": "orbital make-up of the electronic states", "method": {"name": "r²SCAN+rVV10, with Löwdin's projections of the states", "program": "our DFT code", "known_error": "In our tests on 61 crystals, our DFT code and VASP agreed within 0.05 eV on a centre and 1 point on a share nine times in ten, but another choice of orbitals often changes a share by 10 to 60% of itself, and typically moves a centre by 0.1 eV, or by 0.3 for an early metal's d and 0.7 for a metal's p."}, "notes": ["Our DFT code projects the states on free atoms' orbitals, made orthogonal by Löwdin's method, and our own script averages over energy, so counts and shares are approximate.", "A shell's centre is the mean energy of the middle 80% of its filled states, over all its element's atoms, and its marks are the means around their 10% and 90% points. Its count includes its share of the bonds, so a formally empty shell has one too.", "Energies are from the Fermi level, and states are counted down to −12 eV, or −17 for Ba 5p. A shell may have gaps between its marks, so its centre is a mean and needn't be a level. Weight in a distant band can pull a mark far out, and the centre too.", "Densities of states are of both spins, and are converged to about 5%, except beside narrow peaks and in dips. Those at the Fermi level are averaged over about 0.1 eV, so beside a steep edge they take in its tail.", "The rest of the states lies in shells that aren't named, such as most elements' outer s, or in no orbital, as between the atoms. Most metals' empty p shells aren't projected on, so their neighbours' counts and shares take in part of that weight.", "The empty d shell of Ba is projected on for the shares, and not for the counts.", "The d shell of Ba is wide enough to take in part of the neighbours' states, so its weight at the Fermi level can be too high.", "These states are calculated without spin–orbit coupling, which would split Ba 5p and Ir 5d.", "The remaining notes are on the crystal's structure and ground state.", "r²SCAN puts the magnetic metals Cr, Fe and Co too low in energy beside many of their compounds, so one that has been made can seem unstable, most of all where that element is among its competing phases.", "r²SCAN+rVV10 can give a metal moments that are too large, or that the real one lacks, and can choose the wrong order."], "values": {"filled_shells": {"Ba 5p": {"electrons_per_atom": 6.0, "centre_eV": -14.01, "lower_mark_eV": -14.3, "upper_mark_eV": -13.8}, "Co 3d": {"electrons_per_atom": 7.8, "centre_eV": -2.6, "lower_mark_eV": -4.1, "upper_mark_eV": -0.8}, "Ir 5d": {"electrons_per_atom": 8.4, "centre_eV": -2.7, "lower_mark_eV": -4.0, "upper_mark_eV": -1.3}}, "states_at_the_fermi_level_per_eV_per_atom": 0.48, "mean_states_per_eV_per_atom_in_ranges_from_the_fermi_level": {"−1.5 to 0 eV": 0.8, "−0.3 to 0 eV": 0.37, "0 to 0.3 eV": 0.74, "0 to 1.5 eV": 1.12}, "shares_at_the_fermi_level_percent": {"Ba 5d": 39, "Co 3d": 25, "Ir 5d": 20, "the rest": 16}, "states_at_the_fermi_level_per_eV_per_atom_of_its_element": {"Ba 5d": 0.37, "Co 3d": 0.48, "Ir 5d": 0.38}}, "structure": {"cell": {"a": 4.218, "c": 25.637}, "sites": [["Ba", "3a", 0, 0, 0], ["Ba", "3a", 0, 0, 0.1694], ["Co", "3a", 0, 0, 0.4179], ["Ir", "3a", 0, 0, 0.7515]], "relaxed_in": "r²SCAN+rVV10", "starting_structure": "a calculated one from the Alexandria database"}, "ground_state": {"method": "r²SCAN+rVV10", "program": "our DFT code", "energy_above_hull_meV_per_atom": 106, "magnetic_order": "ferromagnetic"}, "notes_on_the_results": {"notes": ["Within 1.5 eV of the Fermi level the density of states, per eV and atom and averaged over about 0.1 eV, is highest (1.85) at +0.45 eV. It stays above half of that from +0.23 to +0.93 eV. Within 1.5 eV of the Fermi level it is lowest (0.33) at −0.15 eV."]}, "run_times": {"this_property": ["Our DFT code, r²SCAN+rVV10 single point with density of states, 2 runs (4 atoms, 10×10×10 k-mesh, 18×18×18 k-mesh for the density of states, spin-polarised): 64 s to 2.0 min each on 16 vCPUs.", "Of these, the runs added for the analysis of the shells (methods run: r²SCAN+rVV10) used 32 vCPU-minutes.", "Of these, the runs added for the analysis of the Fermi level (methods run: r²SCAN+rVV10) used 17 vCPU-minutes.", "A calculation may also rest on runs that weren't added for it."]}}